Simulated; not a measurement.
{"formula": "C24H20I8N2", "space_group": "P-1", "property": "Bader charges", "method": {"name": "r²SCAN+rVV10, with Bader's analysis of the density", "program": "our DFT code", "known_error": "In our tests on over 100 crystals, our DFT code's and VASP's mean charges of an element differed by 0.01 e in the median, and by about 0.3 e at most, in perchlorates, where our DFT code's match a calculation with all the electrons."}, "notes": ["Sites are numbered by element in the order of the structure's list, and are given only where an element's atoms differ by 0.05 e or more.", "A Bader charge is not an oxidation state: in a salt it's usually smaller, and in an alloy it also counts how the atoms share the space.", "Our own script averages the atoms' charges, and gives any maximum of the density on a bond between two like atoms of a non-metal or metalloid to those atoms.", "The values leave out spin–orbit coupling.", "The remaining notes are on the crystal's structure and ground state.", "With spin–orbit coupling a gap in r²SCAN+rVV10 is usually too narrow, so it needn't be nearer the real one than the gap without."], "caution": "The crystal's structure or ground state is in some doubt; see the notes after the results.", "values": {"mean_charges_e": {"C": 0.08, "H": 0.09, "N": -1.33, "I": -0.14}, "charges_of_unlike_sites_e": {"C1": 0.02, "C2": 0.3, "C3": -0.03, "C4": 0.0, "C5": -0.02, "C6": 0.47, "C7": 0.04, "C8": 0.47, "C9": 0.04, "C10": -0.27, "C11": -0.04, "C12": 0.01, "H1": 0.07, "H2": 0.08, "H3": 0.07, "H4": 0.05, "H5": 0.14, "H6": 0.12, "H7": 0.14, "H8": 0.11, "H9": 0.08, "H10": 0.04, "I1": -0.37, "I2": -0.33, "I3": 0.0, "I4": 0.12}, "mean_basin_volumes_Å3": {"C": 10.3, "H": 6.2, "N": 11.1, "I": 47.1}}, "structure": {"cell": {"a": 6.888, "b": 8.492, "c": 15.278, "alpha": 73.69, "beta": 82.41, "gamma": 64.26}, "sites": [["C", "2i", 0.0072, 0.4445, 0.0471], ["C", "2i", 0.0207, 0.1273, 0.318], ["C", "2i", 0.0077, 0.7893, 0.5334], ["C", "2i", 0.0756, 0.2504, 0.5317], ["C", "2i", 0.1075, 0.1756, 0.387], ["C", "2i", 0.0561, 0.5823, 0.7921], ["C", "2i", 0.0675, 0.4763, 0.8793], ["C", "2i", 0.1043, 0.1553, 0.155], ["C", "2i", 0.0967, 0.2561, 0.0665], ["C", "2i", 0.2765, 0.2554, 0.5159], ["C", "2i", 0.3078, 0.1828, 0.3723], ["C", "2i", 0.3921, 0.2231, 0.4363], ["H", "2i", -0.017, 0.2796, 0.5928], ["H", "2i", 0.1153, 0.9864, 0.3162], ["H", "2i", 0.1468, 0.8528, 0.667], ["H", "2i", 0.1651, 0.7918, 0.5212], ["H", "2i", 0.1112, 0.5267, 0.7332], ["H", "2i", 0.1362, 0.3319, 0.8873], ["H", "2i", 0.1711, 0.0093, 0.1728], ["H", "2i", 0.162, 0.1829, 0.0142], ["H", "2i", 0.3986, 0.1586, 0.31], ["H", "2i", 0.4531, 0.77, 0.5762], ["N", "2i", 0.0268, 0.2366, 0.224], ["I", "2i", 0.3535, 0.586, 0.2281], ["I", "2i", 0.3202, 0.9764, 0.8427], ["I", "2i", 0.3478, 0.7704, 0.032], ["I", "2i", 0.4126, 0.3092, 0.6136]], "relaxed_in": "r²SCAN+rVV10", "starting_structure": "a measured one from the Crystallography Open Database"}, "ground_state": {"method": "r²SCAN+rVV10", "program": "our DFT code", "energy_above_hull_meV_per_atom": 180, "magnetic_order": "none"}, "notes_on_the_results": {"notes": ["The remaining notes are on the crystal's structure and ground state.", "The ground state's band edges weren't searched for again with spin–orbit coupling, so its gap with that may be too wide.", "In our tests on crystals of molecules, so narrow a gap in r²SCAN+rVV10 was typically 25 to 40% narrower than HSE06's, which may itself be too narrow."]}, "run_times": {"this_property": ["Our DFT code, r²SCAN+rVV10 single point with Bader charges (54 atoms, 72 k-points): 89 s on 16 vCPUs (Intel Xeon)."]}}